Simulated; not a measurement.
{"formula": "Zn2Ge2AsP3", "space_group": "C2", "property": "point defect", "of": {"defect": "O on As's site"}, "method": {"name": "HSE06 supercell at one k-point, with the atoms held where r²SCAN left them after a search in PBEsol, and corrected for its size", "program": "VASP 6.6.1, with our DFT code for the band gap and the permittivities, and pydefect 0.10.1 for the correction", "known_error": "Twenty donors' levels were 0.13 eV from measured ones on average, but the eight deeper than 0.1 eV were 0.3 off and the worst 1.2."}, "notes": ["Charges from +1 to −1 were calculated, in a supercell of 48 atoms whose images lie 10.2 Å apart. There, at one mean-value k-point, away from Γ, VASP relaxed eleven defect structures with PBEsol, and then, with r²SCAN, the best at each charge that the defect held. A relaxation stops, often at its first step in the second functional, once it is predicted to gain under 4 meV more in the first or 8 meV in the second, and that gain is counted. One that runs out of steps may have up to 50 meV left. The size correction (after Kumagai and Oba) uses a static permittivity of 12.6 to 13.0 by axis.", "Only the nearest neighbours are listed, so longer bonds may be left out.", "The remaining notes are on the crystal's structure and ground state.", "The gap in r²SCAN is typically 20 to 30% too narrow, by our tests."], "values": {"host_band_gap_eV": 1.8, "stable_charges": [1, -1], "further_charges_may_be_stable": true, "transition_levels": [{"charges": "+1/-1", "above_valence_band_eV": 0.84, "below_conduction_band_eV": 0.96}]}, "structure": {"cell": {"a": 12.142, "b": 5.493, "c": 5.511, "beta": 116.76}, "sites": [["Zn", "4c", 0.1291, 0, 0.8699], ["Ge", "4c", 0.1263, 0.5134, 0.381], ["As", "2a", 0, 0.2564, 0], ["P", "2b", 0, 0.7553, 0.5], ["P", "4c", 0.2501, 0.2594, 0.7441]], "relaxed_in": "r²SCAN", "starting_structure": "a calculated one from the Open Quantum Materials Database"}, "ground_state": {"method": "r²SCAN", "program": "our DFT code", "energy_above_hull_meV_per_atom": 4, "magnetic_order": "none"}, "notes_on_the_results": {"notes": ["VASP then ran HSE06 on three of the defect's structures and on the perfect cell, with the atoms held. Those are the states that were stable in r²SCAN or might become so, and the hybrid hasn't tested any other charge. The valence-band top is the perfect cell's highest level, moved by r²SCAN's step from its k-point to the true top, and the gap of 1.8 eV is HSE06's by our DFT code.", "As the Fermi level rises through the gap, the defect's charge goes from +1 to −1. (+1/−1) lies 0.84 eV above the valence-band top and 0.96 eV below the conduction-band bottom. It takes more than one electron at once, but there the charge 0 lies 0.07 eV higher, so near that a negative U isn't shown.", "Counting from the valence-band top, the study from r²SCAN's energies, in the same gap, has (+1/−1) at 0.77 eV.", "At a charge of +1, it has 2 Ge at 1.89 Å, where As had 2 Ge at 2.42 Å and 2 Zn at 2.44 Å (of which 2 Zn are now 2.94 to 3.04 Å away), and lies 0.6 Å off the site. At a charge of −1, it has 1 Ge at 1.83 Å and 2 Zn at 2.07 Å, where As had 2 Ge at 2.42 Å and 2 Zn at 2.44 Å (of which 1 Ge is now 2.89 Å away), and lies 0.8 Å off the site."]}, "run_times": {"this_property": ["Our DFT code, r²SCAN single point (8 atoms, 60 k-points): 5 s on 4 vCPUs (AMD EPYC 9R45).", "Our DFT code, HSE06 single point with band energies (8 atoms, 5×5×5 k-mesh, bands at 4 k-points): 97 s on 16 vCPUs (AMD EPYC).", "Our DFT code, r²SCAN single point with band energies (8 atoms, 128 k-points, bands at 4 k-points): 7 s on 4 vCPUs (AMD EPYC 9R45).", "Our DFT code, r²SCAN DFPT Γ-point phonons, permittivity and Born charges with their ground state (8 atoms, 96 k-points, 384-point k-mesh for the density and further k-points of its own for the field's response): 97 s on 16 vCPUs (AMD EPYC).", "pydefect, finite-size charge corrections, 12 runs: 1 to 3 s each on 4 vCPUs (AMD EPYC), summing to 24 s.", "Its runs, timed or not, include those on the perfect crystal, and the semilocal search for the defect's structures."]}}